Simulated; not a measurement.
{"formula": "CaPtZn", "space_group": "P-62m", "property": "relaxed structure and formation energy", "method": {"name": "r²SCAN", "program": "our DFT code", "known_error": "On alloys and other crystals with few anions or none in our tests, it missed measured formation enthalpies by 0.05 eV per atom and volumes by 1.5% on average. Its competing phases and elements may have used any of our builds. Put on one zero, their energies agreed within 0.13 meV per atom in nine of ten, but about one magnetic run in fifty ended in another state."}, "notes": ["A learned potential took the relaxation's first steps, and DFT finished it. No distortion of lower symmetry was looked for, except any that an order of spins or orbitals brings, so the crystal may be unstable against one.", "The values with spin–orbit coupling rest on a further run, with no atom moved. All the others leave it out. In our tests on six compounds, our DFT code and VASP differed by 0.01 eV per atom on average in the coupling's effect on the formation energy.", "The hull is built from a list of measured and predicted phases of these elements, in the same method. Most of those were relaxed by a learned potential and then loosely by DFT, which in a few left the potential's cell as it was.", "In our tests the cohesive energies of 22 transition metals missed by 0.4 eV per atom on average, and a compound carries its elements' errors in proportion.", "The states at the Fermi level are averaged over about 0.1 eV.", "A label such as Pt1 counts that element's sites, in the structure's order.", "The formation energy is relative to fcc Ca, fcc Pt and hcp Zn."], "values": {"formation_energy_eV_per_atom": -0.823, "energy_above_hull_meV_per_atom": 40, "cohesive_energy_eV_per_atom": 3.9, "band_gap_eV": 0.0, "states_at_fermi_level_per_eV_per_atom": 0.28, "unenhanced_sommerfeld_coefficient_mJ_per_K2_per_mol_of_atoms": 0.65, "density_g_per_cm3": 8.5, "volume_Å3_per_atom": 19.56, "magnetic_order": "none", "formation_energy_with_spin_orbit_eV_per_atom": -0.785, "band_gap_with_spin_orbit_eV": 0.0, "states_at_fermi_level_with_spin_orbit_per_eV_per_atom": 0.29, "dimensions_of_bonding": 3, "is_polar": false, "nearest_neighbours_Å": {"Pt–Zn": 2.66, "Ca–Pt": 2.92}, "neighbours": {"Ca": "5 Pt (1 at 2.92 and 4 at 2.95 Å) and 6 Zn (2 at 3.18 and 4 at 3.26 Å)", "Pt1": "6 Zn at 2.66 Å and 3 Ca at 2.92 Å", "Pt2": "3 Zn at 2.73 Å and 6 Ca at 2.95 Å", "Zn": "4 Pt (2 at 2.66 and 2 at 2.73 Å), 2 Zn at 2.94 Å and 6 Ca (2 at 3.18 and 4 at 3.26 Å)"}, "shortest_distances_of_other_pairs_Å": {"Ca–Ca": 3.67}, "lowest_mixture_of_other_formulas": [{"formula": "Ca2Pt2Zn", "space_group": "Immm", "share_of_atoms": 0.556, "formation_energy_eV_per_atom": -0.952, "structure_is_by_analogy": true}, {"formula": "CaPtZn2", "space_group": "Pnma", "share_of_atoms": 0.444, "formation_energy_eV_per_atom": -0.679, "structure_is_from": "OQMD"}], "energy_above_that_mixture_meV_per_atom": 8}, "structure": {"cell": {"a": 7.038, "c": 4.105}, "sites": [["Ca", "3f", 0.4144, 0, 0], ["Pt", "1a", 0, 0, 0], ["Pt", "2d", "1/3", "2/3", 0.5], ["Zn", "3g", 0.759, 0, 0.5]], "relaxed_in": "r²SCAN", "before_relaxation": {"source": "a calculated one from the Open Quantum Materials Database", "space_group": "P-62m", "cell": {"a": 7.091, "c": 4.143}, "sites": [["Ca", "3f", 0.414, 0, 0], ["Pt", "1a", 0, 0, 0], ["Pt", "2d", "1/3", "2/3", 0.5], ["Zn", "3g", 0.7575, 0, 0.5]]}}, "notes_on_the_results": {"notes": ["The crystal lies 40 meV per atom above another structure of this formula, one built by analogy with a form of CaPdZn, in space group Pnma. That structure has a formation energy of −0.862 eV per atom and 19.6 Å³ per atom, and is listed with 12 atoms in its primitive cell. On its own mesh of k-points, that structure's gap is zero in r²SCAN.", "No lower state came from starting with parallel spins.", "Its electrons could fill whole bands, but these overlap the next by at least 1.78 eV."]}, "run_times": {"relaxation_and_ground_state": ["The learned potential PET-MAD, first guess at the structure, which DFT may not use (9 atoms): 13 s on 4 vCPUs (Intel Xeon).", "Our DFT code, r²SCAN single point, 5 runs (9 atoms): from 9 s (225 k-points, light settings) to 20 s (588 k-points) on 4 vCPUs (AMD EPYC), summing to 68 s.", "Our DFT code, r²SCAN relaxation (9 atoms, 243 k-points, 5 steps): 20 s on 4 vCPUs (AMD EPYC).", "Our DFT code, r²SCAN relaxation (9 atoms, 588 k-points, 5 steps): 24 s on 16 vCPUs (Intel Xeon).", "Our DFT code, r²SCAN single point with band energies (9 atoms, 360 k-points, bands at 134 k-points): 13 s on 16 vCPUs (AMD EPYC).", "Our DFT code, r²SCAN single point with density of states (9 atoms, 112 k-points, 896-point k-mesh for the density of states): 22 s on 4 vCPUs (AMD EPYC).", "Our DFT code, r²SCAN+SOC single point with density of states (9 atoms, 112 k-points, 896-point k-mesh for the density of states): 21 s on 16 vCPUs (AMD EPYC).", "Together these used 24 vCPU-minutes."]}}